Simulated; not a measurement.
{"formula": "RaSnF4", "space_group": "P4/nmm", "property": "refractive index and optical absorption", "method": {"name": "r²SCAN+rVV10 by independent particles, moved to HSE06's gap, without excitons, local fields, phonons or spin–orbit coupling", "program": "dft", "known_error": "In our tests on 54 crystals with direct gaps over 1.2 eV, it missed the refractive index measured below the gap by 3% on average, while Abbe numbers were about a quarter too high, and absorption near the edge was often only half the measured."}, "notes": ["Local fields would lower the index and the absorption most for light polarised perpendicular to its layers. In our tests on four layered semiconductors, that index less the one within the layers was 0.2 to 0.6 too high, so a large birefringence may be half the real one, and a small one many times too small or of the wrong sign.", "The onsets rest on HSE06's gap, which is too narrow in such halides, and leave out excitons, which lower a real edge and so take back part of that error. In our tests on five, that gap lay from 1.5 eV under the measured edge of absorption to 0.3 above it.", "The remaining notes are on the crystal's structure and ground state.", "Nearly all the compounds of Ra from which the hull is built are copies of like elements' compounds, so a missing competing phase is likelier than usual.", "The gap of a halide in r²SCAN+rVV10 is typically 25 to 35% too narrow, by our tests."], "values": {"refractive_index_at_long_wavelengths": 1.77, "electronic_permittivity": 3.14, "refractive_index_at_589_nm": 1.81, "refractive_index_at_589_nm_by_polarisation": {"across c": 1.84, "along c": 1.75}, "birefringence_at_long_wavelengths": 0.071, "birefringence_at_589_nm": 0.091, "abbe_number": 24, "onset_of_direct_absorption_at_1_per_μm_eV": 4.51, "onset_above_band_gap_eV": 0.05, "onset_of_direct_absorption_at_10_per_μm_eV": 4.53, "direct_absorption_at_589_nm_per_μm": 0, "efficiency_of_an_ideal_solar_cell_0.5_μm_thick_by_direct_absorption_percent": 0.0}, "structure": {"origin_choice": 2, "cell": {"a": 4.352, "c": 11.095}, "sites": [["Ra", "2c", 0.25, 0.25, 0.1425], ["Sn", "2c", 0.25, 0.25, 0.6157], ["F", "2a", 0.75, 0.25, 0], ["F", "2c", 0.25, 0.25, 0.803], ["F", "4f", 0.75, 0.25, 0.3264]], "relaxed_in": "r²SCAN+rVV10", "starting_structure": "a guess, made by putting other elements into another crystal's structure, with its cell estimated from like compounds, by learned potentials and a fit to DFT's volumes"}, "ground_state": {"method": "r²SCAN+rVV10", "program": "dft", "energy_above_hull_meV_per_atom": 0, "magnetic_order": "none"}, "notes_on_the_results": {"notes": ["Every transition is moved up by 0.59 eV, which makes the least direct gap 4.51 eV, as in HSE06. The band gap in HSE06 is 4.45 eV, and without phonons nothing is absorbed between the two.", "The transition across r²SCAN+rVV10's least direct gap, at M, is allowed: its Kane energy 2|p|²/m is 4.02 eV, as a mean over polarisations (6.0 across c and 0.00 along c). Several states lie at each end, and the Kane energy is summed over those at one end.", "Some polarisation reaches 1 per μm at 4.51 eV, and at 5.31 eV all of them do, a spread of 0.80 eV. By axis, it is first reached at 4.51 eV across c and 5.31 eV along c.", "Up to 12 eV, the mean ε₂, smoothed by 0.1 eV, has peaks of 4.5 at 5.3 eV, 2.4 at 6.0 eV, 3.2 at 6.6 eV and 1.7 at 9.0 eV."]}, "run_times": {"this_property": ["HSE06 single point with band energies (12 atoms, 36 k-points, bands at 3 k-points): 22 s on 16 vCPUs (Intel Xeon).", "r²SCAN+rVV10 single point with independent-particle optics, 2 runs (12 atoms, 100 k-points): 25 s (1 k-point for the optics, 34 empty bands) and 3.9 min (53 empty bands, k·p interpolation between the k-points) on 4 vCPUs (Intel Xeon).", "Together these used 23 vCPU-minutes."]}}